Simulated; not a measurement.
{"formula": "MgCrO(PO4)", "space_group": "C2/c", "property": "electric field gradients and quadrupole couplings", "method": {"name": "r²SCAN+U (U = 1 eV on Cr)", "program": "dft", "known_error": "In our tests on 74 crystals, none a known magnet or with a U, 83 quadrupole couplings lay typically 10% from the measured ones, but small ones can be far off, and in four salts with nearly degenerate d orbitals Fe's Mössbauer splittings were mostly 1.6 to 3 times too large."}, "notes": ["The gradients are for atoms at rest. Vzz is the tensor's principal value of largest size. A coupling is the size of eQVzz/h, for the isotope's tabulated quadrupole moment Q (Stone, IAEA, INDC(NDS)-0833, 2021). A site's number counts its element's sites in the structure's order.", "The gradients are those of the magnetic state, whose order, uneven filling of the orbitals or slight distortion can give a site a gradient or an asymmetry that the structure's symmetry forbids. Where it makes a site's atoms differ, the largest is given. An NQR line leaves out the hyperfine field of that order, which would split it.", "The remaining notes are on the crystal's structure and ground state.", "In our tests on oxides, the gap in r²SCAN with a U missed measured ones by 0.5 eV on average, and was about as often too wide as too narrow.", "r²SCAN+U can choose the wrong magnetic order, or give one to a crystal that really has none."], "caution": "Some of these results are doubtful; see the notes after them.", "structure": {"cell": {"a": 7.168, "b": 8.06, "c": 6.961, "beta": 117.42}, "sites": [["Mg", "4e", 0, 0.3148, 0.25], ["Cr", "4a", 0, 0, 0], ["P", "4e", 0, 0.6454, 0.25], ["O", "4e", 0, 0.0828, 0.25], ["O", "8f", 0.0284, 0.248, 0.5817], ["O", "8f", 0.183, 0.4799, 0.8602]], "relaxed_in": "r²SCAN+U (U = 1 eV on Cr)", "starting_structure": "a calculated one from the Alexandria database"}, "values": {"sites": {"Mg": {"Vzz_1e21_V_per_m2": -5.08, "asymmetry": 0.22, "Vzz_axis": "along b (towards a neighbouring O)", "isotope": "25Mg", "quadrupole_coupling_size_MHz": 24.4, "highest_NQR_line_MHz": 7.26}, "Cr": {"Vzz_1e21_V_per_m2": -15.0, "asymmetry": 0.25, "isotope": "53Cr", "quadrupole_coupling_size_MHz": 54.2, "highest_NQR_line_MHz": 27.4}, "P": {"Vzz_1e21_V_per_m2": 1.12, "asymmetry": 0.25}, "O1": {"Vzz_1e21_V_per_m2": 4.39, "asymmetry": 0.89, "isotope": "17O", "quadrupole_coupling_size_MHz": 2.72, "highest_NQR_line_MHz": 0.731}, "O2": {"Vzz_1e21_V_per_m2": 9.32, "asymmetry": 0.27, "isotope": "17O", "quadrupole_coupling_size_MHz": 5.77, "highest_NQR_line_MHz": 1.71}, "O3": {"Vzz_1e21_V_per_m2": 9.72, "asymmetry": 0.44, "isotope": "17O", "quadrupole_coupling_size_MHz": 6.02, "highest_NQR_line_MHz": 1.74}}}, "ground_state": {"method": "r²SCAN+U", "program": "dft", "energy_above_hull_meV_per_atom": 104, "magnetic_order": "antiferromagnetic"}, "notes_on_the_results": {"notes": ["Where the asymmetry is near 1, Vzz's sign and axis say little."]}, "run_times": {"this_property": ["r²SCAN+U single point with electric field gradients (32 atoms, 120 k-points, spin-polarised): 35 s on 16 vCPUs (AMD EPYC)."]}}